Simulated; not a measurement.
{"formula": "La2Bi4O9", "space_group": "C2", "property": "spontaneous polarisation and its reversal", "method": {"name": "r²SCAN, by the Berry phase along a path from a relaxed non-polar structure, at 0 K", "program": "The DFT code, with our own scripts for that structure, the path, the branch and the barrier", "known_error": "In our tests on 22 ferroelectric phases, the polarisation at 0 K was typically 28% from the one measured at finite temperature and usually too high, by half or more in all five with barriers under 5 meV per atom. At worst it was 6.6 times the measured one in SrBi₂Ta₂O₉ and 3.5 times in Sn₂P₂S₆, or 1.9 and 2.3 times other published values, which we took up only after seeing those misses. No measurement tests the barrier or the field."}, "notes": ["The polarisation is the change from the reference, a non-polar structure halfway to the reversed crystal, on the one branch that the Berry phase follows over 6 points of a path from there to the crystal, which are interpolated and not relaxed. It is the charge that this route carries, and one that moves other atoms, or turns whole molecules, can give another size or the opposite sign.", "The reference was relaxed with its symmetry held, and is given with its own axes, origin and order of sites.", "The shifts of the crystal's sites run from the reference to the crystal, and are measured from the mean of the O atoms.", "The reference is the top of the path. Another route could be easier.", "The ideal field comes from the path's steepest slope of the energy against the polarisation, with the whole crystal turning over at once. Real crystals switch at far lower fields, by moving the walls between domains, if they don't break down first.", "Of six far references that were found, DFT was given only the two that a learned potential, PET-OMat, chose after relaxing each itself. No value here is the potential's.", "Where a cation has a lone pair, as Pb, Bi and Sn can, r²SCAN can greatly overstate the polar distortion, as it did in PbTiO₃ and Sn₂P₂S₆.", "The values leave out spin–orbit coupling.", "The remaining notes are on the crystal's structure and ground state.", "The gap in r²SCAN is typically 20 to 30% too narrow, by our tests."], "caution": "Some of these results are doubtful; see the notes after them.", "values": {"spontaneous_polarisation_μC_per_cm2": 19.0, "switching_barrier_upper_bound_meV_per_atom": 6.2, "polar_well_depth_upper_bound_meV_per_atom": 6.2, "ideal_switching_field_upper_bound_MV_per_cm": 5.4, "its_components_along_the_axes_μC_per_cm2": {"b": 19.0}, "quanta_between_branches_μC_per_cm2": {"b": 25.6}, "shifts_along_the_polarisation_Å": {"La": 0.07, "Bi1": 0.2, "Bi2": 0.05, "O1": -0.23, "O2": -0.15, "O3": 0.11, "O4": 0.06, "O5": 0.1}, "reference_band_gap_eV": 1.65, "reference_energy_above_the_crystal_meV_per_atom": 6.2, "reference_structure": {"space_group": "C2/m", "cell": {"a": 18.36, "b": 3.989, "c": 6.906, "beta": 99.59}, "sites": [["La", "4i", 0.2428, 0, 0.7472], ["Bi", "4i", 0.0826, 0, 0.3248], ["Bi", "4i", 0.4209, 0, 0.1413], ["O", "2a", 0, 0, 0], ["O", "4i", 0.1021, 0, 0.6853], ["O", "4i", 0.2, 0, 0.3824], ["O", "4i", 0.3041, 0, 0.0948], ["O", "4i", 0.3938, 0, 0.8062]]}}, "structure": {"cell": {"a": 18.259, "b": 4.041, "c": 6.92, "beta": 97.52}, "sites": [["La", "4c", 0.2437, 0, 0.751], ["Bi", "4c", 0.0774, 0.5328, 0.8745], ["Bi", "4c", 0.0857, 0.997, 0.347], ["O", "2a", 0, 0.9271, 0], ["O", "4c", 0.1024, 0.9452, 0.6813], ["O", "4c", 0.1066, 0.5106, 0.2102], ["O", "4c", 0.1959, 0.4992, 0.9106], ["O", "4c", 0.2016, 0.0071, 0.3874]], "relaxed_in": "r²SCAN", "starting_structure": "a calculated one from the Alexandria database"}, "ground_state": {"method": "r²SCAN", "program": "dft", "energy_above_hull_meV_per_atom": 58, "magnetic_order": "none"}, "notes_on_the_results": {"notes": ["The path has a gap at every point that was calculated.", "The search went on to far references, which take a large shear, or a shift of over 1.2 Å for some atom or 0.56 Å as a root mean square. Their paths' values are printed only for comparison, since a real crystal may well not switch by so long a route.", "A far one, in space group P-1, lies 10.5 meV per atom above the crystal. Its unrelaxed path's barrier is 194 meV per atom, and it carries 6.2 μC/cm².", "A far one, in space group Immm, lies 399 meV per atom above the crystal. It gives no polarisation, since it has no gap, or one under 0.15 eV, in r²SCAN (whose gaps are usually too narrow)."]}, "run_times": {"this_property": ["r²SCAN relaxation, 4 runs (15 atoms): from 9 s (48 k-points, 2 steps) to 20 s (48 k-points, 14 steps) on 16 vCPUs (AMD EPYC), summing to 60 s.", "r²SCAN relaxation (15 atoms, 36 k-points, 10 steps): 30 s on 4 vCPUs (AMD EPYC).", "r²SCAN single point, 3 runs (15 atoms): from 9 s (160 k-points) to 16 s (400 k-points) on 16 vCPUs (AMD EPYC), summing to 36 s.", "r²SCAN single point (15 atoms, 200 k-points): 20 s on 4 vCPUs (AMD EPYC).", "r²SCAN single point with band energies, 7 runs (15 atoms): from 8 s (36 k-points, bands at 98 k-points) to 27 s (240 k-points, bands at 499 k-points) on 16 vCPUs (AMD EPYC), summing to 88 s.", "r²SCAN single point with band energies, 2 runs (15 atoms, 36 k-points): 8 s (bands at 15 k-points) and 14 s (bands at 47 k-points) on 4 vCPUs (AMD EPYC).", "r²SCAN single point with Berry-phase polarisation, 15 runs (15 atoms, 196 k-points): 35 s to 2.1 min each on 16 vCPUs, summing to 15 min.", "The learned potential PET-OMat, screening of polarisation-switching paths (15 atoms, 6 paths): 25 s on 4 vCPUs (Intel Xeon).", "Together these used 4.9 vCPU-hours."]}}